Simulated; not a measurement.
{"formula": "BaCdGeS4", "space_group": "Fdd2", "property": "Bader charges", "method": {"name": "r²SCAN+rVV10, with Bader's analysis of the density", "program": "our DFT code", "known_error": "In our tests on over 100 crystals, our DFT code's and VASP's mean charges of an element differed by 0.01 e in the median, and by about 0.3 e at most, in perchlorates, where our DFT code's match a calculation with all the electrons."}, "notes": ["A Bader charge is not an oxidation state: in a salt it's usually smaller, and in an alloy it also counts how the atoms share the space.", "Our own script averages the atoms' charges, and gives any maximum of the density on a bond between two like atoms of a non-metal or metalloid to those atoms.", "The remaining notes are on the crystal's structure and ground state.", "The gap in r²SCAN+rVV10 is typically 20 to 30% too narrow, by our tests."], "values": {"mean_charges_e": {"Ba": 1.54, "Cd": 0.94, "Ge": 1.44, "S": -0.98}, "mean_basin_volumes_Å3": {"Ba": 26.7, "Cd": 20.1, "Ge": 12.7, "S": 30.7}}, "structure": {"cell": {"a": 21.247, "b": 21.713, "c": 12.798}, "sites": [["Ba", "8a", 0, 0, 0], ["Ba", "8a", 0, 0, 0.4887], ["Ba", "16b", 0.0035, 0.2483, 0.9942], ["Cd", "16b", 0.0761, 0.3747, 0.2798], ["Cd", "16b", 0.1123, 0.3762, 0.7503], ["Ge", "16b", 0.0664, 0.1253, 0.2067], ["Ge", "16b", 0.1108, 0.1251, 0.7493], ["S", "16b", 0.0257, 0.3748, 0.6223], ["S", "16b", 0.0349, 0.1235, 0.8661], ["S", "16b", 0.0418, 0.1267, 0.3738], ["S", "16b", 0.0498, 0.3753, 0.0922], ["S", "16b", 0.1143, 0.0443, 0.6422], ["S", "16b", 0.1139, 0.207, 0.6445], ["S", "16b", 0.1175, 0.0432, 0.1462], ["S", "16b", 0.1177, 0.2065, 0.144]], "relaxed_in": "r²SCAN+rVV10", "starting_structure": "a calculated one from the Materials Project"}, "ground_state": {"method": "r²SCAN+rVV10", "program": "our DFT code", "energy_above_hull_meV_per_atom": 0, "magnetic_order": "none"}, "run_times": {"this_property": ["Our DFT code, r²SCAN+rVV10 single point with Bader charges (56 atoms, 3×3×3 k-mesh): 1.9 min on 16 vCPUs (Intel Xeon)."]}}